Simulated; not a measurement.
{"material": "amorphous Si₀.₆Be₀.₄O₀.₉₇N₀.₄₂ on 4H-SiC", "family": "amorphous insulators on GaN and silicon carbide", "design": {"channel": "4H-SiC", "host": "Si", "guest": "Be", "share": 0.4, "nitrogen": 0.3}, "what": "one cell of amorphous Si₀.₆Be₀.₄O₀.₉₇N₀.₄₂", "formula": "Be22N24O52Si33", "method": "Quenched from the melt with the learned potential PET-MAD, which also gave the vibrations, and relaxed with its cell in r²SCAN (our DFT code). The gap with vibrations is from one snapshot, so its difference from the gap at rest is noisy. A gap is at Γ. It passes over one filled level for every 20 anions, and up to as many empty ones that are spread over fewer than ten atoms. The optical permittivity is from r²SCAN in VASP.", "check_against_measurements": {"summary": "Barriers for holes were compared with 18 photoemission values from three groups, mostly of simple oxides on GaN. A change of insulator within one group's values was 0.63 eV off, against 1.03 eV for predicting no change, but among the metal oxides alone it was hardly better than predicting no change. Barriers for electrons failed the same check (1.6 eV off, no better than no change), and oxynitrides, the interface's own dipole and the other properties are unchecked.", "properties": {"barrier for holes": {"bar": "missed, with an error in a change of 0.63 eV, where 0.5 was allowed and predicting no change gives 1.03", "least_change_taken_as_resolved": "0.65 eV"}}, "failed": {"barrier for electrons": "an error in a change of 1.63 eV, against a bar of 0.50 and 1.60 for predicting no change"}}, "known_limit": "Against 12 measured cases on GaN and SiC, ten of this method's conduction edges were within about 0.8 eV, as often high as low. MgO's was about 3 eV too low, and that of an oxide of Al and Ti 1.5 eV too high. So a change in the barrier for electrons between insulators was no better than predicting none.", "caveats": ["By our own rule, a cell is partly crystallised if its cations' strongest Bragg peak is over half a perfect crystal's. Glassy ones have 0.15 to 0.4 of it, and some lie between.", "The hybrid's gaps of these glasses can miss those of real films by about 2 eV either way. Silica's is 9.9 eV against a measured 8.9 (Afanas'ev and Stesmans, 2000), and MgO's barriers on GaN are 2.3 eV for holes and 0.1 for electrons, against a measured 1.2 and 2.8 (Supardan and colleagues, 2019)."], "quench_ps": 14.7, "partly_crystallised": false, "density_g_cm3": 2.441, "optical_permittivity_zz": 2.724, "gap_ev": {"r2scan": 4.828, "hse06": 5.821, "dielectric_dependent_pbe0": 7.642, "dielectric_dependent_pbe0_with_vibrations": 7.281}, "cations": {"Be": {"anions_around": 3.227, "median_bond_angstrom": 1.608}, "Si": {"anions_around": 4.03, "median_bond_angstrom": 1.666}}, "largest_force_left_ev_angstrom": 0.044, "structure_from_learned_potential": {"lattice_angstrom": [[11.598, 0.0, 0.0], [0.0, 11.598, 0.0], [0.0, 0.0, 11.598]], "sites_fractional": [["O", 0.1919, 0.5289, 0.5068], ["Si", 0.9085, 0.5452, 0.5256], ["O", 0.6033, 0.3336, 0.7014], ["O", 0.1854, 0.8845, 0.9083], ["Si", 0.4703, 0.0538, 0.2298], ["N", 0.6075, 0.9746, 0.7828], ["Be", 0.167, 0.6575, 0.5412], ["N", 0.4086, 0.9205, 0.1887], ["Be", 0.1768, 0.8801, 0.477], ["O", 0.7693, 0.3555, 0.3658], ["N", 0.3606, 0.9879, 0.7923], ["Si", 0.7099, 0.7073, 0.0591], ["O", 0.2194, 0.9111, 0.6031], ["N", 0.4589, 0.0903, 0.3661], ["Be", 0.6336, 0.46, 0.1937], ["Si", 0.6102, 0.2911, 0.8442], ["N", 0.7539, 0.0256, 0.9884], ["O", 0.7993, 0.9452, 0.2031], ["O", 0.8276, 0.1826, 0.2132], ["Be", 0.503, 0.0131, 0.4721], ["O", 0.4338, 0.97, 0.5733], ["Si", 0.2821, 0.1784, 0.1016], ["N", 0.1967, 0.9321, 0.3513], ["Si", 0.2692, 0.6273, 0.7578], ["O", 0.3784, 0.3365, 0.3707], ["O", 0.5289, 0.4127, 0.131], ["Si", 0.5887, 0.2689, 0.5682], ["Si", 0.0774, 0.9271, 0.2662], ["Si", 0.9488, 0.7885, 0.954], ["O", 0.7073, 0.3591, 0.9274], ["O", 0.2365, 0.6421, 0.1072], ["Be", 0.937, 0.308, 0.6088], ["O", 0.1495, 0.3447, 0.3909], ["Be", 0.2009, 0.1662, 0.9267], ["Si", 0.7433, 0.6419, 0.6289], ["Si", 0.0078, 0.6674, 0.7377], ["O", 0.9604, 0.6049, 0.4086], ["O", 0.9732, 0.7769, 0.8168], ["Si", 0.1223, 0.406, 0.5135], ["Be", 0.8093, 0.8184, 0.2701], ["O", 0.6632, 0.56, 0.7081], ["Si", 0.4765, 0.8767, 0.0608], ["Be", 0.3979, 0.4276, 0.7752], ["Be", 0.1145, 0.6119, 0.9461], ["O", 0.6318, 0.9623, 0.4807], ["Si", 0.9949, 0.4599, 0.9321], ["O", 0.8488, 0.0005, 0.8042], ["N", 0.1591, 0.8663, 0.1502], ["N", 0.1438, 0.1883, 0.8061], ["Be", 0.6381, 0.8737, 0.6981], ["O", 0.6884, 0.1804, 0.5406], ["N", 0.3839, 0.7978, 0.9767], ["O", 0.7778, 0.6988, 0.1836], ["O", 0.3062, 0.7084, 0.5389], ["Si", 0.2328, 0.2387, 0.7033], ["N", 0.1454, 0.6756, 0.681], ["Be", 0.7896, 0.3029, 0.2462], ["Si", 0.4895, 0.036, 0.8475], ["Si", 0.6471, 0.8196, 0.4754], ["Si", 0.525, 0.4811, 0.01], ["Be", 0.4582, 0.4315, 0.4337], ["Be", 0.3266, 0.5533, 0.5606], ["Be", 0.7217, 0.0692, 0.4768], ["N", 0.6833, 0.7774, 0.6159], ["O", 0.7044, 0.1842, 0.8177], ["Si", 0.8614, 0.0652, 0.2738], ["Be", 0.4237, 0.2065, 0.4248], ["O", 0.041, 0.704, 0.0217], ["O", 0.0249, 0.5677, 0.8438], ["O", 0.2706, 0.1298, 0.624], ["N", 0.9854, 0.9265, 0.9982], ["O", 0.9382, 0.2161, 0.6909], ["Si", 0.8948, 0.0247, 0.9389], ["N", 0.5825, 0.4077, 0.5029], ["O", 0.8152, 0.7516, 0.9737], ["O", 0.9852, 0.3502, 0.8567], ["Si", 0.3296, 0.6633, 0.9988], ["Si", 0.003, 0.2176, 0.8138], ["Be", 0.1199, 0.7256, 0.1311], ["Si", 0.6928, 0.9636, 0.1053], ["O", 0.8291, 0.052, 0.4052], ["O", 0.3248, 0.7698, 0.7542], ["N", 0.9787, 0.4179, 0.544], ["O", 0.4608, 0.225, 0.5502], ["Si", 0.753, 0.449, 0.0221], ["O", 0.1052, 0.7589, 0.4704], ["O", 0.2268, 0.2593, 0.202], ["Be", 0.2454, 0.6235, 0.2513], ["N", 0.6587, 0.5666, 0.0256], ["Si", 0.2547, 0.3535, 0.3], ["N", 0.7647, 0.5496, 0.5082], ["O", 0.4111, 0.5559, 0.4467], ["Si", 0.2883, 0.8623, 0.253], ["O", 0.5136, 0.769, 0.448], ["O", 0.6017, 0.0406, 0.1776], ["O", 0.4082, 0.1477, 0.1461], ["Si", 0.3242, 0.0043, 0.6445], ["N", 0.4927, 0.3954, 0.89], ["Si", 0.3151, 0.865, 0.8612], ["O", 0.9998, 0.0392, 0.2486], ["N", 0.3255, 0.7264, 0.3034], ["Be", 0.191, 0.5048, 0.1135], ["N", 0.2416, 0.6187, 0.8968], ["N", 0.6193, 0.8295, 0.0751], ["Si", 0.7202, 0.0485, 0.8401], ["O", 0.2472, 0.479, 0.2323], ["O", 0.2974, 0.2515, 0.9803], ["N", 0.8993, 0.6346, 0.6462], ["O", 0.1025, 0.4799, 0.0206], ["O", 0.1068, 0.6606, 0.2549], ["N", 0.7339, 0.7724, 0.3741], ["O", 0.1751, 0.3295, 0.6155], ["O", 0.4857, 0.9935, 0.9812], ["O", 0.9725, 0.8264, 0.3027], ["Be", 0.7116, 0.6621, 0.2988], ["Be", 0.3974, 0.2791, 0.8921], ["O", 0.4327, 0.5817, 0.0302], ["Si", 0.0319, 0.7105, 0.3607], ["Be", 0.6106, 0.4603, 0.6456], ["O", 0.3389, 0.3059, 0.7669], ["Be", 0.2481, 0.7868, 0.6432], ["O", 0.7497, 0.3961, 0.1525], ["O", 0.6477, 0.5382, 0.3071], ["N", 0.3543, 0.5314, 0.6948], ["Si", 0.6955, 0.4582, 0.4192], ["O", 0.8816, 0.4926, 0.0006], ["O", 0.4985, 0.1804, 0.861], ["Si", 0.1341, 0.9497, 0.0235], ["N", 0.1893, 0.0818, 0.0396], ["Si", 0.3985, 0.6977, 0.4256], ["O", 0.9548, 0.1491, 0.9269]]}, "structure_after_r2scan": {"lattice_angstrom": [[11.697, -0.03, -0.133], [-0.03, 11.424, -0.129], [-0.133, -0.129, 11.678]], "sites_fractional": [["O", 0.1908, 0.5267, 0.5052], ["Si", 0.91, 0.5433, 0.519], ["O", 0.6002, 0.337, 0.7024], ["O", 0.1852, 0.8809, 0.9104], ["Si", 0.4724, 0.0545, 0.2332], ["N", 0.6032, 0.9693, 0.7896], ["Be", 0.1653, 0.656, 0.5416], ["N", 0.4097, 0.9195, 0.1892], ["Be", 0.179, 0.8785, 0.4779], ["O", 0.7535, 0.3508, 0.3578], ["N", 0.3582, 0.9874, 0.7956], ["Si", 0.7099, 0.7106, 0.0574], ["O", 0.2222, 0.909, 0.6043], ["N", 0.4593, 0.0873, 0.3696], ["Be", 0.6402, 0.4514, 0.1975], ["Si", 0.6084, 0.2913, 0.8431], ["N", 0.7547, 0.031, 0.9919], ["O", 0.8004, 0.9475, 0.2032], ["O", 0.8336, 0.185, 0.2101], ["Be", 0.5032, 0.0136, 0.4772], ["O", 0.4356, 0.9729, 0.5787], ["Si", 0.2858, 0.1785, 0.1004], ["N", 0.199, 0.9325, 0.3545], ["Si", 0.2693, 0.6231, 0.7593], ["O", 0.3761, 0.335, 0.3707], ["O", 0.54, 0.4082, 0.1254], ["Si", 0.5858, 0.2721, 0.5687], ["Si", 0.0796, 0.9286, 0.2686], ["Si", 0.9487, 0.7867, 0.9545], ["O", 0.7063, 0.3572, 0.9287], ["O", 0.2365, 0.6413, 0.1074], ["Be", 0.9378, 0.3029, 0.603], ["O", 0.1502, 0.3379, 0.3895], ["Be", 0.2019, 0.168, 0.9258], ["Si", 0.7503, 0.6431, 0.6255], ["Si", 0.0109, 0.6666, 0.7364], ["O", 0.9595, 0.6024, 0.4029], ["O", 0.9707, 0.7743, 0.8182], ["Si", 0.1212, 0.4022, 0.511], ["Be", 0.8023, 0.8203, 0.2693], ["O", 0.6739, 0.563, 0.7068], ["Si", 0.4769, 0.8775, 0.0625], ["Be", 0.3988, 0.4273, 0.7745], ["Be", 0.1173, 0.609, 0.9444], ["O", 0.6323, 0.9658, 0.4853], ["Si", 0.9917, 0.46, 0.9276], ["O", 0.8414, 0.9939, 0.8084], ["N", 0.1593, 0.8687, 0.1515], ["N", 0.1426, 0.1913, 0.8061], ["Be", 0.6364, 0.8715, 0.6991], ["O", 0.6865, 0.1855, 0.5413], ["N", 0.3841, 0.7956, 0.9779], ["O", 0.7744, 0.6998, 0.1838], ["O", 0.3072, 0.7077, 0.5413], ["Si", 0.2298, 0.2392, 0.7043], ["N", 0.1463, 0.6741, 0.6818], ["Be", 0.7905, 0.3051, 0.2403], ["Si", 0.4878, 0.0342, 0.8515], ["Si", 0.6482, 0.8211, 0.4759], ["Si", 0.528, 0.4831, 0.0105], ["Be", 0.4564, 0.4309, 0.4361], ["Be", 0.3266, 0.5552, 0.5604], ["Be", 0.7207, 0.0735, 0.4756], ["N", 0.6881, 0.7788, 0.6136], ["O", 0.7005, 0.1823, 0.8139], ["Si", 0.8642, 0.0689, 0.2755], ["Be", 0.4204, 0.2058, 0.4257], ["O", 0.0429, 0.7023, 0.0197], ["O", 0.0283, 0.565, 0.8401], ["O", 0.2702, 0.1292, 0.6259], ["N", 0.9856, 0.9275, 0.999], ["O", 0.9398, 0.209, 0.6836], ["Si", 0.8934, 0.0252, 0.9406], ["N", 0.5815, 0.4114, 0.5047], ["O", 0.8162, 0.7535, 0.9765], ["O", 0.9747, 0.3494, 0.8497], ["Si", 0.3305, 0.6595, 0.0017], ["Si", 0.0017, 0.2151, 0.8087], ["Be", 0.1208, 0.7257, 0.1307], ["Si", 0.693, 0.9695, 0.1065], ["O", 0.827, 0.0599, 0.4041], ["O", 0.3246, 0.767, 0.7578], ["N", 0.9784, 0.4135, 0.5361], ["O", 0.458, 0.2281, 0.5507], ["Si", 0.7541, 0.4537, 0.0192], ["O", 0.1065, 0.7568, 0.4694], ["O", 0.2263, 0.2593, 0.1984], ["Be", 0.2442, 0.6243, 0.2525], ["N", 0.6589, 0.5704, 0.018], ["Si", 0.2526, 0.3524, 0.3003], ["N", 0.7671, 0.5492, 0.5037], ["O", 0.4088, 0.5552, 0.4481], ["Si", 0.29, 0.8646, 0.2557], ["O", 0.5137, 0.77, 0.4524], ["O", 0.6027, 0.0444, 0.1813], ["O", 0.4094, 0.1498, 0.1516], ["Si", 0.3256, 0.0037, 0.6477], ["N", 0.4935, 0.3983, 0.8889], ["Si", 0.3137, 0.8639, 0.865], ["O", 0.0014, 0.0421, 0.2559], ["N", 0.3254, 0.7277, 0.3068], ["Be", 0.1876, 0.5027, 0.114], ["N", 0.2439, 0.6114, 0.8973], ["N", 0.6204, 0.8337, 0.0738], ["Si", 0.7165, 0.0469, 0.8441], ["O", 0.2438, 0.479, 0.2347], ["O", 0.3026, 0.2514, 0.9809], ["N", 0.9045, 0.6347, 0.6406], ["O", 0.1002, 0.4763, 0.0178], ["O", 0.1065, 0.6595, 0.2522], ["N", 0.7304, 0.7761, 0.3722], ["O", 0.1718, 0.3281, 0.6152], ["O", 0.4839, 0.9958, 0.9847], ["O", 0.9759, 0.8273, 0.3026], ["Be", 0.7084, 0.663, 0.2967], ["Be", 0.3984, 0.2809, 0.8928], ["O", 0.4324, 0.5791, 0.0407], ["Si", 0.0323, 0.7087, 0.3579], ["Be", 0.6118, 0.4644, 0.6476], ["O", 0.3371, 0.3055, 0.7694], ["Be", 0.2499, 0.7847, 0.6456], ["O", 0.7592, 0.404, 0.1497], ["O", 0.6441, 0.5385, 0.3061], ["N", 0.3554, 0.5299, 0.6932], ["Si", 0.6901, 0.4579, 0.4179], ["O", 0.8801, 0.4991, 0.9925], ["O", 0.4989, 0.181, 0.8623], ["Si", 0.1339, 0.9495, 0.0241], ["N", 0.191, 0.0831, 0.0366], ["Si", 0.3976, 0.6988, 0.4289], ["O", 0.9565, 0.148, 0.9214]]}, "run_times": ["r²SCAN and HSE06 on the channel's crystal in our DFT code (8 atoms): 8 s on 16 vCPUs (Intel Xeon).", "melt, quench and vibrations of the glass with PET-MAD, 6 runs (131 atoms): 2,551 to 3,394 s each on 4 vCPUs (AMD EPYC).", "r²SCAN relaxation of the glass in our DFT code, 6 runs (131 atoms): 163 to 648 s each on 16 vCPUs (AMD EPYC, Intel Xeon).", "levels of the glass in our DFT code, once with HSE06 and twice with dielectric-dependent PBE0, 6 runs (131 atoms): 160 to 333 s each on 16 vCPUs (AMD EPYC, Intel Xeon).", "melt and quench of the insulator on the channel with PET-MAD, 10 runs (298 atoms): 1,390 to 1,984 s each on 16 vCPUs (AMD EPYC).", "r²SCAN relaxation of the stack in our DFT code, 10 runs (394 atoms): 148 to 304 s each on 16 vCPUs (AMD EPYC, Intel Xeon)."]}